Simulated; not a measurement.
{"formula": "Sr2Ga2Al", "space_group": "C2/m", "property": "plasma frequency and Fermi velocity", "method": {"name": "r²SCAN", "program": "The DFT code and BoltzTraP2 26.3.1", "known_error": "In our tests on 28 metals, its plasma frequencies missed the measured ones by 13% in the median and were mostly too high, most of all in the magnets Fe and FeSn, at 1.7 and 2.6 times the measured."}, "notes": ["BoltzTraP2 interpolated the bands from 1639 irreducible k-points. The sums over the Fermi surface are at 300 K, without spin–orbit coupling. The plasma frequency is Drude's, unscreened. All electrons are taken to have one mean free path λ, which isn't calculated. Correlations that make electrons heavier are left out."], "structure": {"cell": {"a": 11.556, "b": 4.627, "c": 11.465, "beta": 118.99}, "sites": [["Sr", "4i", 0.0043, 0, 0.3314], ["Sr", "4i", 0.1908, 0, 0.1085], ["Ga", "4i", 0.3546, 0, 0.447], ["Ga", "4i", 0.4904, 0, 0.1143], ["Al", "4i", 0.2821, 0, 0.6461]], "relaxed_in": "r²SCAN", "starting_structure": "a calculated one from the Alexandria database"}, "values": {"plasma_frequency_eV": 2.62, "rms_fermi_velocity_1e5_m_per_s": 3.85, "resistivity_times_mean_free_path_1e-16_ohm_m2": 29.7, "lowest_plasma_frequency_eV": 1.61, "highest_plasma_frequency_eV": 3.39, "resistivity_times_mean_free_path_along_best_axis_1e-16_ohm_m2": 17.3, "resistivity_times_mean_free_path_along_worst_axis_1e-16_ohm_m2": 76.8}, "ground_state": {"method": "r²SCAN", "program": "dft", "energy_above_hull_meV_per_atom": 26, "magnetic_order": "none"}, "notes_on_the_results": {"notes": ["The plasma frequency is 3.39 eV along b, 2.55 at 8° from [101] and 1.61 at 7° from [10−1], with a root mean square of 2.62. On their own k-mesh, these sums have 0.48 states per eV and atom at the Fermi level.", "The resistivity times λ is 17.3 × 10⁻¹⁶ Ω m² along b, 33.2 at 10° from [101] and 76.8 at 10° from [10−1], with a harmonic mean of 29.7."]}, "run_times": {"this_property": ["r²SCAN single point with band energies, 7 runs (10 atoms, 200 k-points): from 11 s (bands at 86 k-points) to 44 s (bands at 1,639 k-points) on 16 vCPUs (AMD EPYC), summing to 2.5 min.", "BoltzTraP2, band interpolation and Boltzmann transport, 4 runs (10 atoms, 5 bands): from 2 s (86 irreducible k-points) to 11 s (1,639 irreducible k-points) on 4 vCPUs (Intel Xeon), summing to 19 s.", "Together these used 41 vCPU-minutes."]}}